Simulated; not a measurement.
{"formula": "CaLa2B10O19", "space_group": "C2", "property": "Seebeck coefficient against doping and temperature", "of": {"carriers": "electrons"}, "method": {"name": "Boltzmann equation at a constant relaxation time, on HSE06's bands with spin–orbit coupling, as our own script fitted them to its levels and r²SCAN's", "program": "The DFT code and BoltzTraP2 26.3.1", "known_error": "In our only tests with gaps over 1 eV in r²SCAN, on three oxides and TiCoSb, whose gaps reach 2.2 eV, it fell short of all 14 measured coefficients, typically by a third. Our checks add no k-points between the lines that a note describes, so a value can occasionally be off by several times what they show, above all where many bands cross near an edge, as in a supercell."}, "notes": ["Each mass is that of one parabolic band with as many electrons and the same conductivity or Seebeck coefficient.", "The values without an axis are for grains of all orientations side by side. In so low a symmetry the axes are the conductivity's principal ones, which are found anew at each doping and temperature.", "While one sign of carrier conducts, the coefficient depends on how the relaxation time changes with energy, and not on its length. The second set of values has scattering in proportion to the density of states, which in doped crystals missed measurements by more, nearly always falling short, and sometimes had the wrong sign.", "Doping only moves the Fermi level in the static crystal's bands, which is crude at 10²¹ per cm³. Phonon drag and polarons are left out, and whether the crystal can be so doped or so heated isn't calculated.", "The remaining notes are on the crystal's structure and ground state.", "The gap in r²SCAN is typically 20 to 30% too narrow, by our tests."], "caution": "Some of these results are doubtful; see the notes after them.", "structure": {"cell": {"a": 11.046, "b": 6.572, "c": 9.118, "beta": 91.44}, "sites": [["Ca", "2a", 0, -0.0035, 0], ["La", "4c", 0.1625, 0.184, 0.6417], ["B", "4c", 0.0384, 0.5083, 0.3383], ["B", "4c", 0.0663, 0.877, 0.3735], ["B", "4c", 0.1151, 0.7452, 0.7706], ["B", "4c", 0.1726, 0.1973, 0.2916], ["B", "4c", 0.2325, 0.2059, 0.0285], ["O", "2b", 0, 0.9503, 0.5], ["O", "4c", 0.0164, 0.8937, 0.7539], ["O", "4c", 0.0708, 0.3088, 0.366], ["O", "4c", 0.0728, 0.5389, 0.7231], ["O", "4c", 0.1104, 0.6629, 0.3872], ["O", "4c", 0.1451, 0.1838, 0.1354], ["O", "4c", 0.1488, 0.7398, 0.9273], ["O", "4c", 0.1772, 0.997, 0.363], ["O", "4c", 0.1943, 0.1853, 0.8886], ["O", "4c", 0.2164, 0.8092, 0.6809]], "relaxed_in": "r²SCAN", "starting_structure": "a measured one from the Crystallography Open Database"}, "values": {"net_doping_per_cm3": [1e+18, 1e+19, 1e+20, 1e+21], "seebeck_coefficient_microvolt_per_K": {"300 K": [-745, -546, -348, -148], "600 K": [-795, -596, -398, -198], "900 K": [-828, -630, -431, -232]}, "seebeck_coefficient_with_scattering_by_density_of_states_microvolt_per_K": {"300 K": [-719, -521, -323, -124], "600 K": [-776, -578, -379, -178], "900 K": [-811, -613, -414, -214]}, "seebeck_coefficient_by_axis_microvolt_per_K": {"best conducting": {"300 K": [-744, -546, -347, -146], "600 K": [-791, -592, -394, -192], "900 K": [-821, -622, -424, -224]}, "second": {"300 K": [-746, -547, -349, -150], "600 K": [-804, -605, -407, -208], "900 K": [-843, -645, -446, -248]}, "third": {"300 K": [-740, -542, -345, -157], "600 K": [-801, -603, -404, -206], "900 K": [-834, -636, -437, -238]}}, "conductivity_over_relaxation_time_1e18_per_ohm_m_s": {"300 K": [0.0018, 0.018, 0.17, 1.5], "600 K": [0.00084, 0.0084, 0.083, 0.73], "900 K": [0.00049, 0.0049, 0.049, 0.45]}, "conductivity_over_relaxation_time_by_axis_1e18_per_ohm_m_s": {"best conducting": {"300 K": [0.0036, 0.036, 0.35, 3.0], "600 K": [0.0017, 0.017, 0.16, 1.5], "900 K": [0.00096, 0.0096, 0.095, 0.86]}, "second": {"300 K": [0.0015, 0.015, 0.15, 1.3], "600 K": [0.00074, 0.0074, 0.073, 0.66], "900 K": [0.00046, 0.0046, 0.046, 0.43]}, "third": {"300 K": [0.0002, 0.002, 0.019, 0.16], "600 K": [9.7e-05, 0.00097, 0.0096, 0.086], "900 K": [5.9e-05, 0.00059, 0.0058, 0.054]}}, "fermi_level_above_the_conduction_band_bottom_eV": {"300 K": [-0.18, -0.12, -0.06, 0.01], "600 K": [-0.42, -0.3, -0.18, -0.05], "900 K": [-0.67, -0.49, -0.31, -0.13]}, "conductivity_mass_in_electron_masses": {"300 K": [16, 16, 16, 19], "600 K": [34, 34, 34, 38], "900 K": [57, 57, 58, 63]}, "seebeck_mass_in_electron_masses": {"300 K": [7.0, 7.0, 6.9, 6.0], "600 K": [5.2, 5.2, 5.1, 4.7], "900 K": [4.5, 4.5, 4.4, 4.2]}, "highest_power_factor_over_relaxation_time_1e10_W_per_m_K2_s": {"300 K": 3.5, "600 K": 2.9, "900 K": 2.4}, "doping_at_that_power_factor_per_cm3": {"300 K": 6e+20, "600 K": 1e+21, "900 K": 1e+21}, "seebeck_coefficient_at_that_power_factor_microvolt_per_K": {"300 K": -195, "600 K": -201, "900 K": -232}, "gap_of_these_bands_eV": 7.56}, "ground_state": {"method": "r²SCAN", "program": "dft", "energy_above_hull_meV_per_atom": 0, "magnetic_order": "none"}, "notes_on_the_results": {"notes": ["The electrons are so heavy that they may hop rather than move in bands, which the calculation assumes.", "The bands are r²SCAN's, corrected by a fit to HSE06's own levels at 48 k-points. Near the edges the fit misses a point that is left out of it by about 9 meV, on average.", "The bands have a gap of 7.56 eV, against a gap of 5.31 eV in r²SCAN with spin–orbit coupling. HSE06 places f bands only roughly, so these results would be unreliable if the narrow f bands of La lay near a band edge, which this calculation doesn't tell.", "Within 0.3 eV of their bottom, the conduction bands have minima at a point near k = (0.04, 0.62, −0.31) (2 valleys, in one spin–orbit branch), at a point near k = (0, 0.67, 0.5) (2 valleys, in one spin–orbit branch, 0.02 eV higher), at Γ (one valley, in one spin–orbit branch, 0.07 eV higher), at the zone-boundary point k = (0.5, 0.5, −0.5) (2 valleys, in one spin–orbit branch, 0.08 eV higher) and further off at other points. Here k is in the reciprocal axes of the conventional cell. Valleys with a barrier of under 15 meV between them count as one. Where the coupling parts the spins, a valley that is named for a point may lie beside it. Where two bands cross, the interpolation can make the crossing look like a valley.", "The sums count the calculated bands' states within 1.2 eV of the band edges, with BoltzTraP2's limit on the Fermi function's argument (fd._FD_XMAX) set to 60. For the second set, our script finds the mean squared velocity at each energy in bins of 0.005 meV, on up to eight randomly shifted k-meshes.", "BoltzTraP2 interpolated the bands from 312 k-points that symmetry leaves distinct, and misses further points near the edges by about 1 meV. The crystal's lattice planes lie up to 9.1 Å apart, so each k-point near a band edge was put on a line of 16 across the zone, at right angles to those planes. As a check, the sums were repeated with lines of half as many, and with a Fourier series that is smoother from one line to the next, each time with other random shifts. That changes the given tables of Seebeck coefficients and conductivities by 1% or less, with a coefficient's size taken as at least 86 μV/K and at most 500.", "The highest power factor is sought among the dopings of 10¹⁷ to 10²¹ per cm³ that give the coefficient the carriers' own sign, and leave the Fermi level within 0.5 eV of the gap. At 900 K it is still rising at one of those limits."]}, "run_times": {"this_property": ["r²SCAN+SOC single point with band energies, 8 runs (32 atoms, 36 k-points): from 30 s (bands at 8 k-points) to 4.7 min (bands at 68 k-points) on 16 vCPUs, summing to 18 min.", "Gaussian-process model of a hybrid's correction to the bands, 4 runs: 2 to 3 s each on 4 vCPUs (AMD EPYC), summing to 9 s.", "HSE06+SOC single point with band energies, 5 runs (32 atoms, 18 k-points, light settings): from 2.8 min (bands at 6 k-points) to 5.7 min (bands at 9 k-points) on 32 vCPUs, summing to 19 min.", "BoltzTraP2, band interpolation and Boltzmann transport, 3 runs (32 atoms, 54 bands): from 74 s to 84 s (both of those: 312 irreducible k-points) on 4 vCPUs (AMD EPYC), summing to 3.9 min.", "BoltzTraP2, band interpolation and search for valleys (32 atoms, 54 bands, 44 irreducible k-points): 2 s on 4 vCPUs (AMD EPYC).", "Together these used 15 vCPU-hours."]}}